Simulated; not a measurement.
{"formula": "La4Te2SeS", "space_group": "P2/m", "property": "relaxed structure and formation energy", "method": {"name": "r²SCAN+rVV10", "program": "dft"}, "notes": ["A learned potential took the relaxation's first steps, and DFT finished it. No distortion of lower symmetry was looked for, except any that an order of spins or orbitals brings, so the crystal may be unstable against one.", "The values with spin–orbit coupling rest on a further run, with no atom moved. All the others leave it out.", "The hull is built from a list of measured and predicted phases of these elements, in the same method. Most of those were relaxed by a learned potential and then loosely by DFT, which in a few left the potential's cell as it was.", "The states at the Fermi level are averaged over about 0.1 eV.", "A label such as La1 counts that element's sites, in the structure's order.", "Our list of phases has no other structure of this formula, so none was compared."], "structure": {"cell": {"a": 7.567, "b": 4.369, "c": 7.712, "beta": 109.09}, "sites": [["La", "2m", 0.2479, 0, 0.7179], ["La", "2n", 0.2698, 0.5, 0.2861], ["Te", "1a", 0, 0, 0], ["Te", "1e", 0.5, 0.5, 0], ["Se", "1f", 0, 0.5, 0.5], ["S", "1g", 0.5, 0, 0.5]], "relaxed_in": "r²SCAN+rVV10", "before_relaxation": {"source": "a calculated one from the Alexandria database", "space_group": "P2/m", "cell": {"a": 7.607, "b": 4.37, "c": 7.734, "beta": 108.97}, "sites": [["La", "2m", 0.2483, 0, 0.7183], ["La", "2n", 0.2702, 0.5, 0.286], ["Te", "1a", 0, 0, 0], ["Te", "1e", 0.5, 0.5, 0], ["Se", "1f", 0, 0.5, 0.5], ["S", "1g", 0.5, 0, 0.5]]}}, "values": {"formation_energy_eV_per_atom": -2.103, "energy_above_hull_meV_per_atom": 3, "cohesive_energy_eV_per_atom": 5.57, "band_gap_eV": 0.0, "states_at_fermi_level_per_eV_per_atom": 0.36, "unenhanced_sommerfeld_coefficient_mJ_per_K2_per_mol_of_atoms": 0.84, "density_g_per_cm3": 6.35, "volume_Å3_per_atom": 30.12, "magnetic_order": "none", "formation_energy_with_spin_orbit_eV_per_atom": -2.1, "band_gap_with_spin_orbit_eV": 0.0, "states_at_fermi_level_with_spin_orbit_per_eV_per_atom": 0.35, "dimensions_of_bonding": 3, "is_polar": false, "nearest_neighbours_Å": {"La–S": 2.93, "La–Se": 3.01, "La–Te": 3.23}, "neighbours": {"La1": "1 S at 2.93 Å, 2 Se at 3.01 Å, 3 Te (2 at 3.23 and 1 at 3.30 Å) and 3 La (2 at 4.03 and 1 at 4.14 Å) [LaSSe₂Te₃ octahedron, angles 84 to 95°]", "La2": "2 S at 2.94 Å, 1 Se at 3.02 Å, 3 Te (1 at 3.23 and 2 at 3.30 Å) and 3 La (1 at 3.94 and 2 at 4.03 Å) [LaS₂SeTe₃ octahedron, angles 83 to 96°]", "Te1": "6 La at 3.30 Å", "Te2": "6 La at 3.23 Å", "Se": "6 La (4 at 3.01 and 2 at 3.02 Å)", "S": "6 La (2 at 2.93 and 4 at 2.94 Å)"}, "lowest_mixture_of_other_formulas": [{"formula": "LaTe", "space_group": "Fm-3m", "share_of_atoms": 0.5, "formation_energy_eV_per_atom": -1.842, "structure_is_from": "the Materials Project"}, {"formula": "LaS", "space_group": "Fm-3m", "share_of_atoms": 0.25, "formation_energy_eV_per_atom": -2.466, "structure_is_from": "the Materials Project"}, {"formula": "LaSe", "space_group": "Fm-3m", "share_of_atoms": 0.25, "formation_energy_eV_per_atom": -2.274, "structure_is_from": "the Materials Project"}], "energy_above_that_mixture_meV_per_atom": 3}, "notes_on_the_results": {"notes": ["Through its 3 Te, 2 Se and 1 S, La1 shares edges with 12 La, and corners with 6 La (La–S/Se/Te–La 180°). Through its 3 Te, 1 Se and 2 S, La2 shares edges with 12 La, and corners with 6 La (La–S/Se/Te–La 180°).", "The formation energy is relative to double hcp La, trigonal Te, trigonal Se and orthorhombic S₈.", "No lower state came from starting with parallel spins."], "on_the_method": {"known_error": "On compounds with a large volume per atom in our tests, it missed measured formation enthalpies by 0.06 eV per atom and volumes by 1.7% on average. Its competing phases and elements may have used any of our builds. Put on one zero, their energies agreed within 0.13 meV per atom in nine of ten, but about one magnetic run in fifty ended in another state."}}, "run_times": {"relaxation_and_ground_state": ["The learned potential PET-MAD, first guess at the structure, which DFT may not use (8 atoms): 11 s on 4 vCPUs (AMD EPYC).", "r²SCAN+rVV10 single point, 2 runs (8 atoms): 19 s (36 k-points, spin-polarised) and 30 s (140 k-points, light settings) on 4 vCPUs (Intel Xeon).", "r²SCAN+rVV10 single point, 3 runs (8 atoms): from 9 s (140 k-points, spin-polarised, light settings) to 23 s (384 k-points) on 16 vCPUs (Intel Xeon), summing to 52 s.", "r²SCAN+rVV10 relaxation (8 atoms, 144 k-points, 5 steps): 17 s on 16 vCPUs (Intel Xeon).", "r²SCAN+rVV10 single point with band energies (8 atoms, 200 k-points, bands at 269 k-points): 26 s on 16 vCPUs (Intel Xeon).", "r²SCAN+rVV10 single point with density of states (8 atoms, 80 k-points, 640-point k-mesh for the density of states): 15 s on 16 vCPUs (Intel Xeon).", "r²SCAN+rVV10+SOC single point with density of states (8 atoms, 80 k-points, 640-point k-mesh for the density of states): 28 s on 16 vCPUs (AMD EPYC).", "Together these used 41 vCPU-minutes."]}}